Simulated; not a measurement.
{"formula": "CdRhIO6", "space_group": "P-31c", "property": "spin–orbit splittings at the band edges", "method": {"name": "r²SCAN with spin–orbit coupling", "program": "dft", "known_error": "In our tests on 11 semiconductors with no atom heavier than tellurium, r²SCAN's split-off energies were typically 5% under the measured ones (in Carrier and Wei, arXiv:cond-mat/0403409), while its gaps are usually too narrow, and its spin splittings have had only one test against measurement (Sakano et al., arXiv:1205.3005)."}, "notes": ["The bands, and so the gap, were made self-consistent with spin–orbit coupling, with no atom moved.", "The crystal has an inversion, which with time reversal keeps every level twofold, so no band's spins are split.", "Coordinates of k are in the reciprocal axes of the conventional cell.", "The remaining notes are on the crystal's structure and ground state.", "The gap of an oxide of Zn, Cd, In or tetravalent Sn in r²SCAN is often half the real one."], "structure": {"cell": {"a": 5.179, "c": 9.608}, "sites": [["Cd", "2b", 0, 0, 0], ["Rh", "2c", "1/3", "2/3", 0.25], ["I", "2d", "2/3", "1/3", 0.25], ["O", "12i", 0.015, 0.3704, 0.6396]], "relaxed_in": "r²SCAN", "starting_structure": "a calculated one from the Alexandria database"}, "values": {"r²SCAN_gap_without_the_coupling_eV": 1.17, "r²SCAN_gap_with_the_coupling_eV": 1.16, "valence_top_at": "near k = (0.25, 0.21, 0.5)", "conduction_bottom_at": "Γ", "valence_spin_splitting_meV": 0, "valence_spin_splitting_coefficient_α_eV_Å": 0, "conduction_spin_splitting_meV": 0, "conduction_spin_splitting_coefficient_α_eV_Å": 0}, "ground_state": {"method": "r²SCAN", "program": "dft", "energy_above_hull_meV_per_atom": 6, "magnetic_order": "none"}, "notes_on_the_results": {"notes": ["Without the coupling, neither edge is a threefold level that lies clear of the other bands, so no split-off energy is given."]}, "run_times": {"this_property": ["r²SCAN+SOC single point with band energies (18 atoms, 48 k-points, with a search for the band edges over many further k-points): 18 s on 16 vCPUs (Intel Xeon)."]}}